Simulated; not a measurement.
{"formula": "Ta2CS2", "space_group": "P-3m1", "property": "Seebeck coefficient against doping and temperature", "of": {"carriers": "holes"}, "method": {"name": "Boltzmann equation at a constant relaxation time, on HSE06's bands with spin–orbit coupling, as our own script fitted them to its levels and r²SCAN's", "program": "The DFT code and BoltzTraP2 26.3.1", "known_error": "In our tests on five undoped semimetals at 300 K, it had the wrong sign in two, and missed the measured coefficients by 8 to 79 μV/K, while it gave another, Fe₂VAl, a false gap of about 1 eV. In later tests with the DFT code on ScAs and WSi₂, whose bands overlap by over 1 eV, it had the right signs, and missed their small coefficients by up to 7 μV/K. Our only test on a doped crystal whose bands overlap by over 0.1 eV in r²SCAN was Cu₃SbSe₄, which is really a semiconductor, and there it missed measured coefficients by up to 370 μV/K."}, "notes": ["Each mass is that of one parabolic band with as many holes and the same conductivity or Seebeck coefficient. Those are of the holes alone, and count the undoped crystal's own among them.", "While one sign of carrier conducts, the coefficient depends on how the relaxation time changes with energy, and not on its length. The second set of values has scattering in proportion to the density of states, which in doped crystals missed measurements by more, nearly always falling short, and sometimes had the wrong sign. Among undoped semimetals it had the measured sign in CoSi, NbP, NbAs, TaAs and ScAs, but on r²SCAN's bands not in Fe₂VAl.", "Doping only moves the Fermi level in the static crystal's bands, which is crude at 10²¹ per cm³. Phonon drag and polarons are left out, and whether the crystal can be so doped or so heated isn't calculated."], "caution": "Some of these results are doubtful; see the notes after them.", "values": {"seebeck_coefficient_microvolt_per_K": null}, "structure": {"cell": {"a": 3.275, "c": 8.623}, "sites": [["Ta", "2d", "1/3", "2/3", 0.1369], ["C", "1a", 0, 0, 0], ["S", "2d", "1/3", "2/3", 0.6769]], "relaxed_in": "r²SCAN+rVV10", "starting_structure": "a calculated one from the Materials Project"}, "ground_state": {"method": "r²SCAN+rVV10", "program": "dft", "energy_above_hull_meV_per_atom": 14, "magnetic_order": "none"}, "notes_on_the_results": {"notes": ["The interpolation misses further points by about 15 meV and puts a band edge 57 meV beyond every calculated level, which is more than our check allows. So the figures are only a guide, and aren't counted as this crystal's values.", "The bands are r²SCAN's, corrected by a fit to HSE06's own levels at 74 k-points. Near the edges the fit misses a point that is left out of it by about 4 meV, on average.", "The bands have an overlap of 1.54 eV, against an overlap of 1.23 eV in r²SCAN with spin–orbit coupling. A narrow gap or an overlap can change much with the method, and these results with it.", "Within 0.3 eV of their top, the valence bands have maxima at H (2 valleys). Valleys with a barrier of under 15 meV between them count as one.", "BoltzTraP2 interpolated the bands from 574 k-points that symmetry leaves distinct, and misses further points in and around the overlap by about 15 meV.", "If the real crystal has a gap, even HSE06 may leave it too narrow or closed, since the structure was relaxed without one, which can move the bonds that set it.", "The undoped crystal's own electrons and holes change the coefficient by 10 μV/K or more up to 10²¹ per cm³ at 300 K, up to 10²¹ at 600 K and up to 10²¹ at 900 K, and the second set's often at heavier doping and lower temperature too. Those values, of which some even have their sign reversed, hang on the overlap, and on giving electrons and holes the same relaxation time.", "The undoped values hang on the overlap, and the coefficient above all on the assumption that electrons and holes have the same relaxation time.", "The values without an axis are for grains of all orientations side by side. It can conduct under 5% as well along c as it does at best, so the coefficient there is of little use, and a few carriers of the other sign can set it.", "No doping that was calculated gives the coefficient the carriers' own sign, so they have no power factor.", "The remaining notes are on the crystal's structure and ground state.", "The crystal lies 14 meV per atom above another structure of this formula, one from our own calculations in space group P3m1."]}, "run_times": {"this_property": ["r²SCAN single point, 2 runs (5 atoms): 5 s (144 k-points) and 10 s (1,125 k-points) on 4 vCPUs (AMD EPYC).", "r²SCAN single point with band energies (5 atoms, 576 k-points, bands at 323 k-points): 12 s on 4 vCPUs (AMD EPYC).", "r²SCAN+SOC single point with band energies, 6 runs (5 atoms, 845 k-points): from 7 s (bands at 8 k-points) to 16 s (bands at 258 k-points) on 16 vCPUs (AMD EPYC), summing to 67 s.", "Gaussian-process model of a hybrid's correction to the bands, 4 runs: 1 s each on 4 vCPUs, summing to 4 s.", "HSE06+SOC single point with band energies, 3 runs (5 atoms, 144 k-points, light settings): from 4.5 min (bands at 17 k-points) to 5.4 min (bands at 21 k-points) on 16 vCPUs (AMD EPYC), summing to 15 min.", "BoltzTraP2, band interpolation and Boltzmann transport (5 atoms, 8 bands, 574 irreducible k-points): 11 s on 4 vCPUs (AMD EPYC).", "BoltzTraP2, band interpolation and search for valleys (5 atoms, 8 bands, 574 irreducible k-points): 7 s on 4 vCPUs (AMD EPYC).", "Together these used 4.4 vCPU-hours."]}}